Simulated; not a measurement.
{"formula": "C6H7N5O4S", "space_group": "P-1", "property": "relaxed structure and formation energy", "method": {"name": "r²SCAN+rVV10", "program": "dft", "known_error": "On molecular and organic crystals with hydrogen in our tests, none with a Hubbard U, it put 14 formation energies 0.1 eV per atom below their measured enthalpies, and made volumes 5% too small, on average. Its competing phases and elements may have used any of our builds. Put on one zero, their energies agreed within 0.13 meV per atom in nine of ten, but about one magnetic run in fifty ended in another state."}, "notes": ["The hull is built from a list of measured and predicted phases of these elements, in the same method. Most of those were relaxed by a learned potential and then loosely by DFT, which in a few left the potential's cell as it was.", "The formation energy leaves out zero-point energy, which matters with so much hydrogen, and in our tests those of compounds rich in N–H bonds lay 0.06 to 0.19 eV per atom below their measured enthalpies.", "The cohesive energy is relative to free atoms, and not to free molecules.", "An organic compound can lie far above the hull and still keep, since its bonds change only over high barriers.", "The groups are judged by their atoms' distances, and leave out bonds to metals.", "A label such as C1 counts that element's sites, in the structure's order.", "The formation energy is relative to graphite, H₂ molecules, O₂ molecules, N₂ molecules and orthorhombic S₈.", "Our list of phases has no other structure of this formula, so none was compared.", "In a crystal of molecules, the gap in r²SCAN+rVV10 was typically 35 to 45% narrower than by G₀W₀ in our tests."], "structure": {"cell": {"a": 6.393, "b": 7.524, "c": 10.047, "alpha": 77.11, "beta": 75.08, "gamma": 77.94}, "sites": [["C", "2i", 0.2113, 0.2478, 0.3222], ["C", "2i", 0.2122, 0.1471, 0.2234], ["C", "2i", 0.2291, 0.2347, 0.0839], ["C", "2i", 0.2377, 0.5175, 0.1513], ["C", "2i", 0.2401, 0.4236, 0.0478], ["C", "2i", 0.2394, 0.1268, 0.9787], ["H", "2i", 0.2007, 0.1885, 0.4313], ["H", "2i", 0.2004, 0.0017, 0.2558], ["H", "2i", 0.2263, 0.5045, 0.3572], ["H", "2i", 0.2466, 0.6635, 0.1324], ["H", "2i", 0.2525, 0.4963, 0.9407], ["H", "2i", 0.2679, 0.0382, 0.691], ["H", "2i", 0.3333, 0.4661, 0.6349], ["O", "2i", 0.203, 0.7029, 0.4274], ["O", "2i", 0.2527, 0.9142, 0.5633], ["O", "2i", 0.2863, 0.5917, 0.6601], ["O", "2i", 0.4337, 0.2953, 0.5404], ["N", "2i", 0.2256, 0.4278, 0.2836], ["N", "2i", 0.2463, 0.9416, 0.0075], ["N", "2i", 0.2463, 0.1945, 0.8435], ["N", "2i", 0.2563, 0.8916, 0.8891], ["N", "2i", 0.2559, 0.0443, 0.7944], ["S", "2i", 0.3295, 0.737, 0.5189]], "relaxed_in": "r²SCAN+rVV10", "before_relaxation": {"source": "a measured one from the Crystallography Open Database", "space_group": "P-1", "cell": {"a": 6.652, "b": 7.551, "c": 10.072, "alpha": 77.72, "beta": 76.88, "gamma": 79.71}, "sites": [["C", "2i", 0.2096, 0.2484, 0.3202], ["C", "2i", 0.2145, 0.1473, 0.2218], ["C", "2i", 0.2316, 0.2313, 0.0841], ["C", "2i", 0.2339, 0.5136, 0.1518], ["C", "2i", 0.2403, 0.4186, 0.049], ["C", "2i", 0.2419, 0.1211, 0.9785], ["H", "2i", 0.199, 0.1928, 0.4128], ["H", "2i", 0.2065, 0.0226, 0.2472], ["H", "2i", 0.2176, 0.4888, 0.3456], ["H", "2i", 0.2394, 0.6389, 0.1303], ["H", "2i", 0.2502, 0.4783, 0.9574], ["H", "2i", 0.2651, 0.037, 0.7105], ["H", "2i", 0.3369, 0.4872, 0.6373], ["O", "2i", 0.1978, 0.6969, 0.4306], ["O", "2i", 0.2521, 0.9072, 0.5637], ["O", "2i", 0.2932, 0.5899, 0.655], ["O", "2i", 0.4546, 0.2896, 0.5424], ["N", "2i", 0.22, 0.4268, 0.2827], ["N", "2i", 0.2472, 0.9385, 0.0072], ["N", "2i", 0.2489, 0.1875, 0.8451], ["N", "2i", 0.2577, 0.8872, 0.8894], ["N", "2i", 0.2586, 0.0368, 0.7968], ["S", "2i", 0.3239, 0.7345, 0.5184]]}}, "values": {"formation_energy_eV_per_atom": -0.341, "energy_above_hull_meV_per_atom": 238, "cohesive_energy_eV_per_atom": 4.73, "band_gap_eV": 3.27, "gap_is_direct": true, "least_direct_gap_eV": 3.27, "density_g_per_cm3": 1.81, "volume_Å3_per_atom": 9.77, "magnetic_order": "none", "covalent_groups_of_non_metals_per_formula_unit": {"C6H6N5": 1, "HSO4": 1}, "dimensions_of_bonding": 0, "is_polar": false, "nearest_neighbours_Å": {"H–O": 1.0, "H–N": 1.03, "C–H": 1.08, "N–N": 1.31, "C–N": 1.33, "C–C": 1.38, "O–S": 1.45}, "neighbours": {"C1 and C4": "1 H at 1.08 Å, 1 N at 1.34 Å and 1 C at 1.38 Å (N–C–C 120°)", "C2 and C5": "1 H at 1.08 Å and 2 C at 1.38 to 1.40 Å (C–C–C 119°)", "C3": "3 C (2 at 1.40 and 1 at 1.45 Å)", "C6": "2 N at 1.33 and 1.35 Å and 1 C at 1.45 Å", "H1, H2, H4 and H5": "1 C at 1.08 Å", "H3 and H6": "1 N at 1.03 to 1.04 Å, facing 1 O at 1.75 to 1.78 Å (N–H···O 150 to 157°)", "H7": "1 O at 1.00 Å, facing 1 O at 1.69 Å (O–H···O 161°)", "O1, O2 and O4": "1 S at 1.45 to 1.47 Å", "O3": "1 H at 1.00 Å and 1 S at 1.59 Å", "N1": "1 H at 1.04 Å and 2 C at 1.34 Å (C–N–C 123°)", "N2 and N3": "1 N at 1.31 Å and 1 C at 1.33 to 1.35 Å (N–N–C 102 to 106°)", "N4": "2 N at 1.31 and 1.32 Å (106° apart)", "N5": "1 H at 1.03 Å and 2 N at 1.31 and 1.32 Å (N–N–N 114°)", "S": "4 O at 1.45 to 1.59 Å"}, "lowest_mixture_of_other_formulas": [{"formula": "(NH4)2SO4", "space_group": "Pna2_1", "share_of_atoms": 0.489, "formation_energy_eV_per_atom": -0.92, "structure_is_from": "the Materials Project"}, {"formula": "C", "share_of_atoms": 0.217}, {"formula": "C3H3O3N3", "space_group": "C2/c", "share_of_atoms": 0.174, "formation_energy_eV_per_atom": -0.711, "structure_is_from": "the Materials Project"}, {"formula": "N2", "space_group": "P4_2/mnm", "share_of_atoms": 0.109, "formation_energy_eV_per_atom": -0.047, "structure_is_from": "the Materials Project"}, {"formula": "S", "share_of_atoms": 0.011}], "energy_above_that_mixture_meV_per_atom": 238}, "measured": ["Measured at 298 K: a = 6.652 Å, b = 7.551 Å, c = 10.072 Å, α = 77.72°, β = 76.88° and γ = 79.71° (Wang, Acta Crystallographica E, 2009; COD 2223315). The relaxed volume is 5.8% smaller. In the measured cell, the relaxed fractional coordinates put every atom but H within 0.15 Å of its measured place, and every H within 0.21 Å. A measured place of H is often rough, above all where it was found with X-rays, which hardly see H and put it too near the atom that it is bonded to.", "Measured: volume 10.37 Å³/atom (298 K, diffraction)."], "notes_on_the_results": {"notes": ["DFT reaches this structure both by itself and after a learned potential has taken the relaxation's first steps. No distortion of lower symmetry was looked for, except any that an order of spins or orbitals brings, so the crystal may be unstable against one.", "Its volume ends 6% smaller than in the measured structure from which it began. The calculation leaves out thermal and zero-point expansion.", "The strongest bonds, judged by their lengths, form separate C₆H₆N₅ and HSO₄ groups, and the shortest contact between those is H–O at 1.69 Å. That joins two of one kind of part, and not parts of different kinds. Between atoms other than H it is O–O at 2.65 Å.", "The relaxed crystal is itself among the listed phases, and the Materials Project or the COD lists a sample in its space group.", "No moments survive from a start with parallel spins.", "The band gap is direct, at the zone-boundary point k = (0.5, 0.5, 0.5). The conduction bands are as low at a point near k = (0.36, −0.39, 0.3), to within 0.01 eV. Here k is in the reciprocal axes of the conventional cell."]}, "run_times": {"relaxation_and_ground_state": ["The learned potential PET-MAD, first guess at the structure, which DFT may not use (46 atoms): 56 s on 4 vCPUs (AMD EPYC).", "r²SCAN+rVV10 single point (46 atoms, 24 k-points, spin-polarised): 48 s on 4 vCPUs (Intel Xeon Platinum 8175M).", "r²SCAN+rVV10 single point (46 atoms, 18 k-points, spin-polarised): 8 s on 16 vCPUs (AMD EPYC).", "r²SCAN+rVV10 relaxation, 3 runs (46 atoms): from 3 s (90 k-points, 2 steps) to 9 s (24 k-points, 16 steps) on one H100 GPU, summing to 19 s.", "r²SCAN+rVV10 relaxation, 2 runs (46 atoms): 7 s (24 k-points, 2 steps) and 18 s (18 k-points, 7 steps) on 16 vCPUs (AMD EPYC).", "r²SCAN+rVV10 single point with band energies (46 atoms, 24 k-points, bands at 69 k-points): 3 s on one H100 GPU.", "r²SCAN+rVV10 single point with band energies (46 atoms, 24 k-points, bands at 31 k-points): 9 s on 16 vCPUs (AMD EPYC).", "Together these used 18 vCPU-minutes and 22 s of an H100."]}}